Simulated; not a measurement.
{"about": "The threshold displacement energy is the least kinetic energy that one atom of a crystal has to be given for a defect to be left behind. It decides which ions and electrons damage the crystal in plasma etching, ion implantation and electron microscopy, and it depends strongly on the direction of the kick.", "case": "N, bonded to 3 B, in BN (hexagonal BN structure), kicked in one direction (about 3° off [1 1 −2 0], 33° from pointing at a bonded neighbour)", "series": ["Displacing N, bonded to 3 B, in BN (hexagonal BN structure), as the kick's direction (indexed in hexagonal axes) changes", "Displacing an atom X, bonded to 3 A, in crystals AX of the hexagonal BN structure, with the kick's direction fixed (about 3° off [1 1 −2 0], 33° from pointing at a bonded neighbour), as the crystal changes"], "method": "Born–Oppenheimer molecular dynamics in r²SCAN, in VASP (plane waves to 400 eV, the PAW files B_GW, N_GW_new, the Γ point alone, no spin, and Gaussian smearing of 0.1 eV), in a cell of 192 atoms at the lattice constants of r²SCAN+rVV10. One atom of the relaxed crystal is given the kick, and our own velocity Verlet integrator moves the atoms on VASP's forces. Friction on the half of the atoms that lie farthest from the kick stands in for the rest of the crystal. A trajectory ends once every atom is back on a site of its own element, though not necessarily its first one, or once the damage has stopped changing. What is left is then relaxed, and counts as damage if an atom is still out of place and the cell lies over 0.5 eV above the perfect one. The kick is raised in strides of 20%, or more while no atom gets far, and the first stride that leaves damage is halved. Where an atom first went over 1.8 bonds and came back, at under two thirds of the threshold, the kicks 9.5% on either side are tried too. This is the bulk crystal, in which the next layer stops an atom that would leave a monolayer.", "limits": "The nuclei are classical and start at rest, with no thermal or zero-point motion, which would blur the threshold. The electrons stay in their lowest state without spin, so excited states and doping play no part. The cell as a whole is neutral, though a vacancy and an interstitial in it can take opposite charges. Damage counts as lasting if it's still there at the end, however small the barrier to its healing, so much of it may not survive at room temperature. A stronger kick doesn't always leave more damage, and a narrow window of damage can be missed between the kicks that were tried, or below them.", "tests_of_the_method": "The cell's size, the friction and the rules for ending a trajectory were tested without DFT, on 180 thresholds in eight classical models of Si, diamond, SiC, GaN, CdTe, quartz and MgO, against longer runs in cells of about 4,000 atoms with no friction, and with the damage relaxed in both. Of the thresholds for any damage, 60% were the same and 86% within 20%, but 8% differed by over a factor of 1.5, and those for a vacancy and an interstitial did about as well. In the same models a search in steps of 9.5% found a lower window of damage in a tenth of the cases, a median 30% lower. The PAW files' errors at short range are from two free atoms' energy in r²SCAN, in VASP at 400 eV, less that with all electrons, in PySCF. Of 24 relaxed vacancy–interstitial pairs that were drawn at random (in Al2O3, AlN, GaAs, Ge, MgO, Si3N4, SiC, SiGe, SiO2), and run for 0.5 ps at about 250 K, 24 lasted. ", "lab_check": "In crystals of this sort these thresholds haven't been checked against measurements. In oxides, the same method's least thresholds for O came out 60% and 72% under two measured ones.", "crystal_in_r²SCAN": {"name": "BN (hexagonal BN structure)", "axes_in_which_directions_are_indexed_Å": {"a": [2.498, 0.0, 0.0], "b": [-1.249, 2.164, 0.0], "c": [0.0, 0.0, 6.498]}, "volume_per_atom_Å³": 8.78, "masses_Da": {"B": 10.81, "N": 14.01}, "shortest_distance_between_the_supercell's_images_Å": 13.0, "the_struck_atom's_bonds_Å": {"B": [1.44, 1.44, 1.44]}, "note": "The cell, and so its axes and volume, are r²SCAN+rVV10's.", "the_struck_atom's_Bader_charge": -2.21, "mean_Bader_charges": {"B": 2.21, "N": -2.22}}, "direction": {"name": "about 3° off [1 1 −2 0], 33° from pointing at a bonded neighbour", "unit_vector": [0.541, 0.841, 0.021], "atoms_near_its_line": [{"element": "B", "ahead_Å": 1.21, "aside_Å": 0.78}, {"element": "N", "ahead_Å": 2.5, "aside_Å": 0.13}, {"element": "B", "ahead_Å": 2.56, "aside_Å": 1.32}, {"element": "B", "ahead_Å": 3.71, "aside_Å": 0.9}, {"element": "N", "ahead_Å": 4.99, "aside_Å": 0.26}]}, "threshold_displacement_energy_in_r²SCAN": {"for_any_lasting_damage": {"eV": 31.1, "between_eV": [29.7, 32.6]}, "for_a_vacancy_and_an_interstitial": {"eV": 31.1, "between_eV": [29.7, 32.6]}, "about": "Each is the middle of the two kicks that it lies between. The second needs an empty site: one that is left over when as many sites as possible are each given an atom of their own, within 0.8 of their shortest bond, or 0.65 for an atom of another element that has a nearer site. The second is usually sought up to three times the first, or 153 eV. The first also counts switched bonds and swapped atoms, if they cost over 0.5 eV. Either counts damage among any of the crystal's elements, and not only the struck one."}, "kicks_tried_in_r²SCAN": [{"kick_eV": 11.9, "outcome": "no damage: the crystal healed", "farthest_move_of_the_struck_atom_Å": 0.76, "most_kinetic_energy_of_another_atom_eV": 2.7, "fs": 44, "steps": 29, "drift_in_energy_as_percent_of_the_kick": 1.1}, {"kick_eV": 17.2, "outcome": "no damage: the crystal healed", "farthest_move_of_the_struck_atom_Å": 0.98, "most_kinetic_energy_of_another_atom_eV": 3.8, "fs": 46, "steps": 34, "drift_in_energy_as_percent_of_the_kick": 0.8}, {"kick_eV": 20.6, "outcome": "no damage: the crystal healed", "farthest_move_of_the_struck_atom_Å": 1.12, "most_kinetic_energy_of_another_atom_eV": 4.4, "fs": 41, "steps": 33, "drift_in_energy_as_percent_of_the_kick": 0.0}, {"kick_eV": 24.8, "outcome": "no damage: the crystal healed", "farthest_move_of_the_struck_atom_Å": 1.29, "most_kinetic_energy_of_another_atom_eV": 5.2, "fs": 43, "steps": 36, "drift_in_energy_as_percent_of_the_kick": -0.2}, {"kick_eV": 29.7, "outcome": "no damage: the crystal healed", "farthest_move_of_the_struck_atom_Å": 1.71, "most_kinetic_energy_of_another_atom_eV": 5.9, "fs": 105, "steps": 64, "drift_in_energy_as_percent_of_the_kick": -0.1}, {"kick_eV": 32.6, "outcome": "damage (empty sites: 1 N; atoms between sites or sharing one: 2 N)", "farthest_move_of_the_struck_atom_Å": 2.97, "most_kinetic_energy_of_another_atom_eV": 6.3, "stored_energy_eV": 10.15, "fs": 205, "steps": 93, "drift_in_energy_as_percent_of_the_kick": -0.5}, {"kick_eV": 35.7, "outcome": "damage (empty sites: 1 N; atoms between sites or sharing one: 2 N)", "farthest_move_of_the_struck_atom_Å": 3.31, "most_kinetic_energy_of_another_atom_eV": 6.8, "stored_energy_eV": 10.13, "fs": 202, "steps": 104, "drift_in_energy_as_percent_of_the_kick": -0.6}], "course_of_the_weakest_damaging_kick_in_r²SCAN": {"kick_eV": 32.6, "columns": ["fs", "the struck atom's distance from its site, Å", "its kinetic energy, eV", "the cell's potential energy, eV"], "rows": [[2.66, 0.54, 23.75, 8.33], [3.76, 0.72, 17.75, 12.28], [5.64, 0.98, 12.89, 12.86], [7.93, 1.23, 8.43, 17.81], [11.66, 1.53, 3.1, 22.58], [17.36, 1.82, 1.71, 23.37], [26.96, 2.24, 1.59, 23.99], [39.43, 2.66, 0.64, 22.6], [58.53, 2.75, 0.38, 20.29], [87.07, 2.52, 0.17, 19.05], [130.94, 2.75, 0.22, 17.65], [195.63, 2.82, 0.32, 15.13]], "highest_potential_energy": {"eV": 24.63, "as_percent_of_the_kick": 76, "fs": 29.0, "the_struck_atom's_distance_from_its_site_Å": 2.32}, "most_kinetic_energy_of_another_atom": {"element": "B", "eV": 6.32, "fs": 6.4}, "closest_approaches_Å": {"B–B": 1.85, "B–N": 1.03, "N–N": 1.37}, "error_of_the_PAW_files_for_two_free_atoms_that_close_as_percent_of_the_kick": {"B–N": -0.2, "N–N": 0.1}}, "what_it_leaves_in_r²SCAN": {"kick_eV": 32.6, "the_struck_atom_ends": "sharing a site of N with an atom of N, 2.6 Å from its start", "empty_sites": [{"element": "N", "from_the_struck_atom's_site_Å": 0.0}], "atoms_out_of_place": 2, "those_atoms": [{"atom": "the struck N (number 2)", "moved_Å": 2.62, "nearest_site": "N", "from_that_site_Å": 0.81, "from_the_nearest_empty_site_or_its_periodic_image_Å": 2.62, "shares_that_site_with_number": 46, "neighbours_Å": [["B", 1.52], ["B", 1.58], ["N", 1.61], ["B", 1.64]]}, {"atom": "another N (number 46)", "moved_Å": 0.8, "nearest_site": "N", "from_that_site_Å": 0.8, "from_the_nearest_empty_site_or_its_periodic_image_Å": 2.63, "shares_that_site_with_number": 2, "neighbours_Å": [["B", 1.53], ["B", 1.58], ["B", 1.61], ["N", 1.61]]}], "atoms_that_took_a_like_atom's_site": 0, "stored_energy_eV": 10.15, "stored_as_percent_of_the_kick": 31}, "energies_by_method": {"about": "Single points in VASP, without spin, on the r²SCAN structures from the kick of 32.6 eV, each less the perfect cell's energy in the same method. They show how far the methods agree on the energies behind the threshold, and aren't thresholds themselves.", "potential_energy_of_its_highest_frame": {"r²SCAN": {"eV": 24.63}, "PBEsol": {"eV": 23.57, "percent_over_r²SCAN": -4.3}, "RPBE": {"eV": 24.04, "percent_over_r²SCAN": -2.4}, "HSE06": {"eV": 24.52, "percent_over_r²SCAN": -0.4}, "with_other_settings": {"r²SCAN on four k-points": {"eV": 24.64, "percent_over_r²SCAN": 0.0}, "r²SCAN at 900 eV, with the PAW files B_h_GW, N_h_GW": {"eV": 24.7, "percent_over_r²SCAN": 0.3}}, "the_methods_agree_on_its_sign": true}, "energy_stored_in_the_relaxed_damage": {"r²SCAN": {"eV": 10.15}, "PBEsol": {"eV": 9.45, "percent_over_r²SCAN": -6.8}, "RPBE": {"eV": 9.48, "percent_over_r²SCAN": -6.6}, "HSE06": {"eV": 10.32, "percent_over_r²SCAN": 1.8}, "with_other_settings": {"r²SCAN on four k-points": {"eV": 10.17, "percent_over_r²SCAN": 0.2}, "r²SCAN at 900 eV, with the PAW files B_h_GW, N_h_GW": {"eV": 10.17, "percent_over_r²SCAN": 0.2}}, "the_methods_agree_on_its_sign": true}, "spin": "In r²SCAN, a start from parallel moments on the atoms around the damage finds no lower state with spin."}, "projectiles_from_r²SCAN's_threshold_for_any_damage": {"about": "The least energy with which each could hand a free atom of this element 31.1 eV, in one head-on collision. These aren't a real ion's thresholds: it loses energy on its way in and pushes on several atoms at once, but in a compound can hand on more by way of another element's atom.", "ions_eV": {"H": 124.0, "He": 45.0, "B": 31.6, "F": 31.8, "Ar": 40.5, "As": 58.6, "Xe": 89.3}, "electron_keV": 170.0}, "structures": {"about": "Lengths are in Å, positions are Cartesian, and atoms are counted from 0.", "primitive_cell": {"symbols": ["B", "B", "N", "N"], "cell": [[2.4985, 0.0, 0.0], [-1.2492, 2.1637, 0.0], [0.0, 0.0, 6.4979]], "positions": [[0.0, 1.4425, 1.6245], [1.2492, 0.7212, 4.8734], [0.0, 1.4425, 4.8734], [1.2492, 0.7212, 1.6245]]}, "struck_atom_of_the_primitive_cell": 2, "supercell_in_primitive_vectors": [[0, 0, 2], [5, 4, 1], [-1, 4, 1]], "struck_atom_of_the_supercell": {"number": 2, "starts_at": [0.0, 1.442, 4.873]}, "supercell_after_the_kick_of_32.6_eV": {"symbols": ["B", "B", "N", "N", "B", "B", "N", "N", "B", "B", "N", "N", "B", "B", "N", "N", "B", "B", "N", "N", "B", "B", "N", "N", "B", "B", "N", "N", "B", "B", "N", "N", "B", "B", "N", "N", "B", "B", "N", "N", "B", "B", "N", "N", "B", "B", "N", "N", "B", "B", "N", "N", "B", "B", "N", "N", "B", "B", "N", "N", "B", "B", "N", "N", "B", "B", "N", "N", "B", "B", "N", "N", "B", "B", "N", "N", "B", "B", "N", "N", "B", "B", "N", "N", "B", "B", "N", "N", "B", "B", "N", "N", "B", "B", "N", "N", "B", "B", "N", "N", "B", "B", "N", "N", "B", "B", "N", "N", "B", "B", "N", "N", "B", "B", "N", "N", "B", "B", "N", "N", "B", "B", "N", "N", "B", "B", "N", "N", "B", "B", "N", "N", "B", "B", "N", "N", "B", "B", "N", "N", "B", "B", "N", "N", "B", "B", "N", "N", "B", "B", "N", "N", "B", "B", "N", "N", "B", "B", "N", "N", "B", "B", "N", "N", "B", "B", "N", "N", "B", "B", "N", "N", "B", "B", "N", "N", "B", "B", "N", "N", "B", "B", "N", "N", "B", "B", "N", "N", "B", "B", "N", "N"], "cell": [[0.0, 0.0, 12.9958], [7.4954, 8.6549, 6.4979], [-7.4954, 8.6549, 6.4979]], "positions": [[0.0, 1.44, 1.55], [1.2, 0.76, 4.87], [1.23, 3.6, 5.68], [1.25, 0.72, 1.57], [0.0, 1.44, 8.19], [1.25, 0.76, 11.37], [0.0, 1.48, 11.37], [1.25, 0.72, 8.17], [-1.25, 3.6, 8.18], [0.0, 2.92, 11.37], [-1.25, 3.65, 11.37], [0.0, 2.88, 8.23], [-1.25, 3.6, 14.55], [0.09, 3.02, 17.87], [-1.23, 3.63, 17.86], [0.0, 2.88, 14.5], [-2.5, 5.77, 8.13], [-1.25, 5.09, 11.37], [-2.51, 5.81, 11.37], [-1.25, 5.05, 8.17], [-2.5, 5.77, 14.59], [-1.25, 5.09, 17.86], [-2.5, 5.8, 17.86], [-1.25, 5.05, 14.56], [-3.75, 7.93, 8.1], [-2.51, 7.26, 11.37], [-3.77, 7.98, 11.37], [-2.5, 7.21, 8.12], [-3.75, 7.93, 14.63], [-2.5, 7.24, 17.86], [-3.75, 7.97, 17.87], [-2.5, 7.21, 14.6], [-5.0, 10.1, 8.05], [-3.79, 9.42, 11.38], [-5.07, 10.13, 11.37], [-3.75, 9.37, 8.08], [-5.0, 10.1, 14.68], [-3.75, 9.41, 17.87], [-5.0, 10.14, 17.87], [-3.75, 9.37, 14.65], [1.25, 3.6, 8.23], [2.5, 2.92, 11.37], [1.25, 3.65, 11.37], [2.5, 2.88, 8.24], [1.25, 3.61, 14.5], [2.43, 2.95, 17.88], [1.25, 3.61, 17.07], [2.5, 2.88, 14.5], [0.0, 5.77, 8.19], [1.25, 5.09, 11.37], [0.0, 5.81, 11.37], [1.25, 5.05, 8.24], [0.0, 5.77, 14.55], [1.24, 5.02, 17.86], [-0.01, 5.79, 17.86], [1.25, 5.05, 14.5], [-1.25, 7.93, 8.13], [0.0, 7.26, 11.37], [-1.26, 7.97, 11.37], [0.0, 7.21, 8.15], [-1.25, 7.93, 14.6], [0.0, 7.23, 17.86], [-1.25, 7.96, 17.87], [0.0, 7.21, 14.58], [-2.5, 10.09, 8.09], [-1.26, 9.42, 11.38], [-2.53, 10.13, 11.38], [-1.25, 9.37, 8.11], [-2.5, 10.09, 14.64], [-1.25, 9.41, 17.87], [-2.5, 10.13, 17.87], [-1.25, 9.37, 14.62], [-3.75, 12.26, 14.69], [-2.5, 11.57, 17.87], [-3.75, 12.3, 17.87], [-2.5, 11.54, 14.65], [-3.75, 12.26, 21.05], [-2.52, 11.58, 24.38], [-3.76, 12.3, 24.39], [-2.5, 11.54, 21.08], [2.5, 5.77, 8.19], [3.75, 5.09, 11.37], [2.5, 5.81, 11.37], [3.75, 5.05, 8.18], [2.5, 5.77, 14.55], [3.75, 5.08, 17.88], [2.5, 5.79, 17.87], [3.75, 5.05, 14.57], [1.25, 7.93, 8.15], [2.5, 7.26, 11.37], [1.25, 7.97, 11.37], [2.5, 7.21, 8.16], [1.25, 7.93, 14.59], [2.49, 7.22, 17.87], [1.25, 7.96, 17.87], [2.5, 7.21, 14.58], [0.0, 10.09, 8.12], [1.26, 9.42, 11.37], [0.0, 10.13, 11.38], [1.25, 9.37, 8.13], [0.0, 10.09, 14.61], [1.25, 9.4, 17.87], [0.0, 10.13, 17.87], [1.25, 9.37, 14.6], [-1.25, 12.26, 14.63], [0.0, 11.57, 17.87], [-1.25, 12.3, 17.87], [0.0, 11.54, 14.62], [-1.25, 12.26, 21.1], [0.0, 11.58, 24.37], [-1.25, 12.29, 24.38], [0.0, 11.54, 21.11], [-2.5, 14.42, 14.64], [-1.25, 13.74, 17.87], [-2.49, 14.47, 17.87], [-1.25, 13.7, 14.63], [-2.5, 14.42, 21.09], [-1.25, 13.74, 24.38], [-2.5, 14.46, 24.39], [-1.25, 13.7, 21.1], [3.75, 7.93, 8.14], [5.0, 7.26, 11.37], [3.76, 7.98, 11.37], [5.0, 7.21, 8.14], [3.75, 7.93, 14.6], [4.99, 7.24, 17.88], [3.74, 7.96, 17.88], [5.0, 7.21, 14.6], [2.5, 10.09, 8.12], [3.78, 9.42, 11.37], [2.53, 10.13, 11.37], [3.75, 9.37, 8.12], [2.5, 10.09, 14.61], [3.74, 9.4, 17.88], [2.5, 10.13, 17.87], [3.75, 9.37, 14.61], [1.25, 12.26, 14.62], [2.5, 11.57, 17.87], [1.25, 12.3, 17.87], [2.5, 11.54, 14.62], [1.25, 12.26, 21.11], [2.51, 11.58, 24.37], [1.26, 12.29, 24.37], [2.5, 11.54, 21.11], [0.0, 14.42, 14.62], [1.25, 13.74, 17.87], [0.0, 14.46, 17.87], [1.25, 13.7, 14.62], [0.0, 14.42, 21.11], [1.25, 13.74, 24.37], [0.0, 14.46, 24.38], [1.25, 13.7, 21.11], [-1.25, 16.59, 14.61], [0.0, 15.89, 17.87], [-1.22, 16.65, 17.86], [0.0, 15.86, 14.61], [-1.25, 16.59, 21.12], [0.0, 15.9, 24.38], [-1.25, 16.62, 24.38], [0.0, 15.86, 21.12], [5.0, 10.09, 8.1], [6.31, 9.42, 11.37], [5.07, 10.14, 11.37], [6.25, 9.37, 8.09], [5.0, 10.1, 14.64], [6.24, 9.41, 17.88], [4.99, 10.13, 17.88], [6.25, 9.37, 14.64], [3.75, 12.26, 14.63], [4.99, 11.58, 17.87], [3.74, 12.3, 17.87], [5.0, 11.54, 14.65], [3.75, 12.26, 21.1], [5.03, 11.59, 24.36], [3.76, 12.29, 24.36], [5.0, 11.54, 21.08], [2.5, 14.42, 14.61], [3.74, 13.74, 17.87], [2.49, 14.47, 17.87], [3.75, 13.7, 14.62], [2.5, 14.42, 21.11], [3.75, 13.74, 24.36], [2.5, 14.46, 24.37], [3.75, 13.7, 21.1], [1.25, 16.59, 14.59], [2.49, 15.91, 17.87], [1.22, 16.64, 17.87], [2.5, 15.86, 14.6], [1.25, 16.59, 21.14], [2.5, 15.9, 24.37], [1.25, 16.62, 24.37], [2.5, 15.86, 21.12]]}}, "run_times": ["r²SCAN+rVV10 relaxation of the crystal's own cell in VASP (4 atoms): 203 s on 16 vCPUs (Intel Xeon).", "r²SCAN relaxation in VASP (192 atoms): 272 s on 32 vCPUs (Intel Xeon).", "a leg of a r²SCAN trajectory in VASP, 7 runs (192 atoms): 850 to 2,998 s each on 32 vCPUs (AMD EPYC, Intel Xeon).", "r²SCAN relaxation after a trajectory, in VASP, 2 runs (192 atoms): 398 to 616 s each on 32 vCPUs (AMD EPYC).", "single points in VASP (r²SCAN, PBEsol, RPBE), 3 runs (192 atoms): 135 to 160 s each on 32 vCPUs (AMD EPYC).", "single point in VASP (r²SCAN), 7 runs (192 atoms): 170 to 555 s each on 32 vCPUs (AMD EPYC, Intel Xeon).", "single points in VASP (r²SCAN, HSE06), 3 runs (192 atoms): 625 to 822 s each on 32 vCPUs (AMD EPYC).", "r²SCAN single point in VASP, with Bader's charges by critic2 (192 atoms): 228 s on 32 vCPUs (AMD EPYC)."]}